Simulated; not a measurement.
{"material": "amorphous Zr₇₆Hf₁₂Ti₁₂ oxide", "nominal_atomic_percent": {"Hf": 4.0, "O": 66.67, "Ti": 4.0, "Zr": 25.33}, "how_its_cells_were_made": "The learned potential PET-MAD-S 1.6 cooled 6 melts of about 100 atoms (starting temperature 3200 to 3700 K) at 70 to 240 K/ps, with its pressure corrected to DFT's, to 45% of their starting temperature, and then to 300 K in a few ps. VASP, in r²SCAN+rVV10 without spin, then relaxed each glass's atoms and volume at 0 K. Springs kept the hot anions from pairing. So fast a quench leaves more disorder than a real glass has, and the composition may really crystallise or unmix.", "cell": "Number 3 of 6. One cell's values scatter about the glass's.", "atoms_in_the_cell": {"Hf": 4, "O": 66, "Ti": 4, "Zr": 25}, "structure": {"method": "A learned potential's quench, last relaxed in r²SCAN+rVV10 by our DFT code.", "cubic_cell_side_angstrom": 10.572, "positions_angstrom": {"Hf": [[2.65, 3.82, 8.58], [4.18, 1.19, 8.93], [10.43, 4.75, 5.56], [7.18, 9.81, 3.52]], "O": [[7.15, 10.55, 5.71], [8.44, 4.13, 9.31], [8.19, 5.42, 1.92], [8.2, 8.42, 4.64], [7.34, 9.25, 9.93], [0.79, 8.85, 6.59], [7.44, 3.29, 3.75], [2.86, 1.92, 7.44], [5.05, 6.84, 1.81], [1.53, 5.98, 5.39], [3.04, 2.53, 10.13], [5.35, 9.59, 2.44], [6.7, 6.07, 4.18], [7.69, 2.29, 7.45], [7.9, 8.3, 2.2], [0.64, 3.16, 8.58], [7.23, 5.91, 7.58], [3.33, 4.62, 6.84], [5.71, 5.32, 9.66], [2.26, 7.44, 8.15], [8.11, 2.78, 1.25], [1.43, 3.42, 4.79], [7.41, 0.39, 1.7], [10.5, 8.0, 4.12], [7.59, 6.83, 10.4], [5.77, 8.57, 4.61], [9.0, 0.57, 4.21], [5.74, 4.05, 2.2], [10.08, 8.9, 9.37], [1.9, 8.07, 0.54], [6.1, 1.2, 3.83], [10.33, 7.15, 1.75], [2.27, 6.89, 2.81], [0.67, 1.09, 6.37], [2.27, 1.61, 2.7], [4.82, 3.19, 8.33], [3.33, 8.64, 5.54], [10.29, 4.98, 3.39], [9.0, 7.91, 6.91], [10.13, 9.78, 1.56], [10.41, 5.42, 7.53], [6.16, 3.67, 5.93], [10.28, 6.43, 9.89], [8.85, 0.99, 9.63], [3.84, 9.88, 7.83], [4.82, 8.25, 9.95], [9.26, 0.04, 7.33], [9.53, 2.91, 5.39], [8.86, 5.92, 5.27], [0.02, 4.22, 0.65], [0.56, 1.37, 0.04], [5.01, 1.54, 1.57], [3.74, 0.72, 5.19], [0.95, 10.28, 4.34], [2.12, 5.22, 9.82], [2.29, 4.45, 1.93], [6.05, 0.94, 9.66], [5.44, 1.04, 7.13], [3.78, 10.47, 10.51], [6.69, 8.95, 7.52], [1.64, 10.4, 8.61], [4.12, 6.1, 4.54], [5.13, 7.22, 6.98], [10.35, 2.31, 2.41], [2.97, 9.45, 2.86], [4.17, 3.52, 4.28]], "Ti": [[9.37, 4.02, 2.06], [5.93, 4.45, 4.1], [10.11, 4.63, 9.25], [6.58, 2.24, 2.24]], "Zr": [[1.39, 6.09, 0.92], [0.08, 1.07, 8.52], [6.71, 4.06, 8.15], [0.4, 1.68, 4.35], [2.54, 4.92, 3.9], [9.34, 1.01, 1.01], [6.31, 5.62, 0.98], [7.69, 1.97, 5.4], [5.19, 9.66, 6.27], [0.03, 7.53, 8.02], [4.28, 2.66, 6.17], [4.0, 0.65, 3.11], [5.78, 10.02, 0.46], [7.46, 0.29, 8.2], [1.02, 8.79, 2.68], [6.31, 7.43, 8.94], [8.95, 6.83, 3.37], [4.21, 7.83, 3.3], [7.22, 7.14, 5.97], [9.72, 9.49, 5.58], [3.23, 6.76, 6.45], [2.84, 8.88, 9.57], [9.1, 8.12, 0.34], [2.18, 10.31, 6.46], [1.71, 2.64, 1.09]]}}, "density": {"method": "The volume that VASP's r²SCAN+rVV10 gave after the learned potential's quench.", "known_error": "It was 4% from the measured density (root mean square) in 45 oxide glasses and dense films.", "g_per_cm3": 5.96}, "thermal_conductivity": {"method": "Calculated by the harmonic theory of Allen and Feldman, in r²SCAN+rVV10 without spin, by our plane-wave PAW DFT code. That relaxed the cell's atoms again at its volume, to 0.003 eV/Å, and found its force constants by perturbation theory, at 500 eV and Γ. They were interpolated to 4×4×4 wavevectors, with the long-ranged forces of the Born charges. A mode's diffusivity sums its couplings to the others by the heat flux, and we gave that sum's delta function a Gaussian's standard deviation of 1.2 meV, which is four spacings of the lower half of the modes. The modes have Bose–Einstein statistics, and the structure is frozen at every temperature. Anharmonicity, the long free paths of sound waves, any electrons' heat and a film's interfaces are left out.", "known_error": "It usually reads low, and it failed its check on films. For about 55 bulk oxide glasses at room temperature, it gave a median 0.8 of the measured value, and 0.65 to 1.1 for eight in ten. About a quarter of those were measured as diffusivities, which we multiplied by our own heat capacities. For 19 oxide and nitride films the median was 0.8 too, but that range was 0.5 to 1.6, and it predicted the changes between one laboratory's films no better than assuming none. In–Zn and In–Ga–Zn oxides read 0.45 to 0.75, and no oxide of Hf or Zr could be checked. Other temperatures are nearly unchecked, and the cold values can be much lower still, as Si₃N₄'s was at 100 K.", "at_300_k_w_per_m_k": 1.04, "along_x_y_and_z_at_300_k_w_per_m_k": [1.0, 1.09, 1.04], "by_temperature_w_per_m_k": {"100 K": 0.472, "150 K": 0.691, "200 K": 0.851, "250 K": 0.964, "300 K": 1.04, "400 K": 1.14, "500 K": 1.19, "600 K": 1.23}}, "dielectric_response": {"method": "Perturbation theory in r²SCAN+rVV10 by our DFT code, on a shifted 2×2×2 mesh, with the ions' part from the harmonic modes at Γ. One soft mode can dominate that part in a cell.", "known_error": "These weren't themselves checked against measurements. In 356 oxide cells both constants were a median 2% above those of a method in VASP, whose static constant erred by about 25% against measured oxides. That one was 1.6 to 1.8 times too high for five of nine films with much La or Zr, and only 0.4 to 0.6 of the four highest measured constants, those of Nb₂O₅, SrTa₂O₆, LaLuO₃ and a bismuth borate.", "electronic_dielectric_constant": 4.9, "static_dielectric_constant": 22.7, "mean_born_charges_e": {"Hf": 5.05, "O": -2.58, "Ti": 4.71, "Zr": 5.24}}, "notes_on_the_results": {"remarks": ["1 of the 6 melts showed Bragg peaks at first, and ended amorphous only when cooled again, faster."]}, "run_times": ["r²SCAN+rVV10 relaxation, perturbation theory with a field and Allen–Feldman sums in our DFT code (99 atoms): 517 s on 16 vCPUs (AMD EPYC)."]}